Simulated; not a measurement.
{"reaction": "In(NEtMe) → In + NEtMe", "what": "Loss of NEtMe from (ethylmethylamido)indium as a radical, in the gas", "ligands": {"NEtMe": "ethylmethylamido"}, "about": "Each species is calculated as one uncharged molecule in vacuum, in its lowest form found, whatever its form in a real solid, liquid or vapour. Molecules are chosen to fill series, and some have never been made.", "series": ["Loss of NEtMe from M(NEtMe) as a radical, in the gas", "Loss of X from InX as a radical, in the gas"], "method": {"program": "The DFT code, in Gaussian basis sets, with all electrons and scalar relativity (X2C).", "structures": "Shapes, conformers and spins were searched with the learned potential OrbMol-v2. The lowest few of each spin were then relaxed in PBE0-D3(BJ), which also gave the harmonic vibrations. That used x2c-TZVPPall on C and H, and the energies' basis on other atoms.", "energies": "Single points on those structures, each with a search for lower electronic states, in x2c-TZVPPall (quadruple zeta from K on) with added diffuse functions, and with no counterpoise correction. Open shells are unrestricted, and so is a singlet where that lowers it. Each species has the spin that is lowest in ωB97M-V, which is the main method. ωB97M(2) is a double hybrid.", "CCSD(T)": "On restricted Hartree–Fock orbitals, in x2c-TZVPPall, plus MP2's change on going to x2c-QZVPPall with added diffuse functions. Hf to Hg instead have cc-pwCVTZ-PP and cc-pwCVQZ-PP, with core potentials. The valence is correlated, with any shells just under it, and the rest is frozen. It isn't extrapolated to a complete basis.", "thermal_terms": "An ideal gas at 1 bar, of rigid rotors with PBE0-D3(BJ)'s unscaled harmonic vibrations. The entropy of modes under about 100 cm⁻¹ is damped by Grimme's formula. Only one conformer counts, so entropies and free energies of floppy molecules are rough. All the methods share these terms, and the spin–orbit shift.", "charges_and_bond_orders": "Intrinsic charges and spin populations come from the DFT code's own form of intrinsic atomic orbitals, and bond orders are Wiberg–Mayer indices in similar orbitals.", "spin_orbit_coupling": "Only degenerate radicals' first-order lowering is counted, from their PBE0 orbitals, or for a free atom from the DFT code's built-in PBE atom."}, "check_against_measurements": "This reaction counts as unchecked, as the check had too few cases like it. On 36 measured main-group bond enthalpies (nearly all to H, halogens or alkyls, and none of them to Ga or In), ωB97M-V is off by a mean of 10 kJ/mol (3.1%), and passes the marks that were set beforehand.", "check_of_the_search": "Of 139 random reactions that were searched again, with 2.5 times the effort and other random starts, 0 of 263 species and 2 of 32 saddles came out over 4 kJ/mol lower. The largest fall in a barrier was 41 kJ/mol (13%). The reaction enthalpies moved by a mean of 0.1 kJ/mol (0.04%). That leaves out 1 whose repeat hadn't ended.", "doubts": ["In has a degenerate ground state, whose spin–orbit lowering (about 19 kJ/mol to first order) is treated only roughly, and may be missed in part or wholly. Every method shares that error."], "products_less_reactants": {"enthalpy_at_298_K_kJ_per_mol": {"ωB97M-V": 237.9, "PBE0-D3(BJ)": 232.3, "r²SCAN-D4": 229.6, "ωB97M(2)": 248.4, "CCSD(T)": 246.7}, "agreement": "The 5 values agree on its sign. They span 19 kJ/mol, or 8% of ωB97M-V's.", "its_parts_kJ_per_mol": {"ωB97M-V electronic energy": 261.1, "spin–orbit shift": -18.9, "PBE0-D3(BJ) zero-point energy": -7.3, "heating to 298 K": 2.9}, "PBE0-D3(BJ)_entropy_at_298_K_J_per_mol_K": 131, "ωB97M-V_Gibbs_energy_at_1_bar_kJ_per_mol": {"298 K": 199, "500 K": 173, "700 K": 147}, "D3(BJ)_dispersion's_part_of_PBE0's_value_kJ_per_mol": 11.8}, "the_broken_bond_in_PBE0-D3(BJ)": {"ligand": "NEtMe", "distances_Å": {"In–N": 2.1}, "bond_order": 0.95, "relaxed_force_constant_N_per_m": 213, "ligand's_intrinsic_charge_e": -0.37, "ligand's_Bader_charge_e": -0.59, "electronic_energy_to_part_the_unrelaxed_fragments_kJ_per_mol": 256, "their_relaxation_afterwards_kJ_per_mol": {"the rest": 0, "the ligand": -2}}, "ceilings_on_the_rate": {"method": "A rough ceiling, as no path was searched: the equilibrium constant, times the rate at which the two products would rejoin if every collision of hard spheres 5 Å across did so, and at most kT/h. A barrier to rejoining, a change of spin or the need to line up makes the real rate lower, perhaps by powers of ten. It's the forward rate alone, in the high-pressure limit, so a small molecule at a reactor's pressure can be far slower, and a surface far faster. The rates aren't checked against measurements, and an error of 10 kJ/mol changes one 8-fold at 300 °C. The methods share their entropies, whose error can be tenfold too, and isn't in the spread.", "200 °C": {"log10_of_the_rate_per_s": {"ωB97M-V": -9.7, "PBE0-D3(BJ)": -9.0, "r²SCAN-D4": -8.7, "ωB97M(2)": -10.8, "CCSD(T)": -10.6}, "spread_across_methods_in_powers_of_ten": 2.1, "in_ωB97M-V": {"set_by": "the products' parting", "ΔH_kJ_per_mol": 238, "log10_of_the_prefactor_of_exp(−ΔH/RT)_per_s": 16.6}}, "300 °C": {"log10_of_the_rate_per_s": {"ωB97M-V": -5.1, "PBE0-D3(BJ)": -4.6, "r²SCAN-D4": -4.4, "ωB97M(2)": -6.1, "CCSD(T)": -5.9}, "spread_across_methods_in_powers_of_ten": 1.7, "in_ωB97M-V": {"set_by": "the products' parting", "ΔH_kJ_per_mol": 238, "log10_of_the_prefactor_of_exp(−ΔH/RT)_per_s": 16.6}}, "400 °C": {"log10_of_the_rate_per_s": {"ωB97M-V": -1.9, "PBE0-D3(BJ)": -1.5, "r²SCAN-D4": -1.3, "ωB97M(2)": -2.8, "CCSD(T)": -2.6}, "spread_across_methods_in_powers_of_ten": 1.5, "in_ωB97M-V": {"set_by": "the products' parting", "ΔH_kJ_per_mol": 238, "log10_of_the_prefactor_of_exp(−ΔH/RT)_per_s": 16.6}}}, "species": [{"species": "In(NEtMe)", "name": "(ethylmethylamido)indium", "formula": "C3H8InN", "spin": "singlet", "spins_tried": ["singlet", "triplet"], "starts_relaxed": {"by the learned potential": 30, "by DFT, until clearly higher": 4}, "in_PBE0-D3(BJ)": {"bonds_to_the_centre": [{"ligand": "NEtMe", "count": 1, "distances_Å": {"In–N": 2.1}, "bond_order": 0.95, "relaxed_force_constant_N_per_m": 213, "ligand's_intrinsic_charge_e": -0.37}], "centre's_charge_e": {"intrinsic": 0.37, "Bader": 0.59}, "dipole_moment_D": 0.3, "highest_filled_level_eV": -5.54, "orbital_gap_eV": 4.19, "zero_point_energy_kJ_per_mol": 285.0, "entropy_at_298_K_J_per_mol_K": 357, "strongest_harmonic_infrared_bands_[cm⁻¹,km/mol]": [[1061, 64], [1259, 59], [2928, 108], [2936, 65], [2946, 202]], "atoms_Å": "In 0.000 0.000 0.000; C 0.913 1.591 2.727; C 2.105 1.565 1.793; N 1.818 0.887 0.562; C 2.948 0.858 -0.325; H 0.065 2.110 2.269; H 0.596 0.576 2.990; H 1.149 2.110 3.657; H 2.430 2.602 1.599; H 2.954 1.087 2.311; H 3.815 0.341 0.116; H 3.289 1.867 -0.605; H 2.704 0.334 -1.256"}}, {"species": "In", "name": "indium atom", "formula": "In", "spin": "doublet", "⟨S²⟩_in_ωB97M-V": 0.753, "spins_tried": ["doublet", "quartet"], "in_PBE0-D3(BJ)": {"centre's_intrinsic_spin_population": 1.0, "dipole_moment_D": 0.0, "highest_filled_level_eV": -3.6, "orbital_gap_eV": 1.68, "zero_point_energy_kJ_per_mol": 0.0, "entropy_at_298_K_J_per_mol_K": 174, "atoms_Å": "In 0.000 0.000 0.000"}}, {"species": "NEtMe", "name": "ethylmethylaminyl radical", "formula": "C3H8N", "smiles": "CC[N]C", "spin": "doublet", "⟨S²⟩_in_ωB97M-V": 0.754}], "run_times": ["search over shapes, conformers and spins, with the learned potential OrbMol-v2, 2 runs (12 to 13 atoms): 22 to 39 s each on 4 vCPUs (AMD EPYC, Intel Xeon).", "PBE0-D3(BJ) relaxations and vibrations, in the DFT code, 3 runs (1 to 13 atoms): 20 to 410 s each on 4 vCPUs (AMD EPYC).", "single points in four functionals, with PBE0's charges and bond orders, in the DFT code, 3 runs (1 to 13 atoms): 30 to 135 s each on 4 vCPUs (AMD EPYC).", "PBE0 single points without and with spin–orbit coupling, in the DFT code, 3 runs (1 to 13 atoms): 10 to 33 s each on 4 vCPUs (AMD EPYC).", "CCSD(T) in a triple-zeta basis, and MP2 in a quadruple-zeta one, in the DFT code (13 atoms): 55 s on 16 vCPUs (AMD EPYC).", "CCSD(T) in a triple-zeta basis, and MP2 in a quadruple-zeta one, in the DFT code (1 atoms): 14 s on 4 vCPUs (AMD EPYC).", "CCSD(T) in a triple-zeta basis, and MP2 in a quadruple-zeta one, in the DFT code (12 atoms): 94 s on 8 vCPUs (AMD EPYC).", "PBE0-D3(BJ) single points of the two unrelaxed fragments, in the DFT code (1 atoms): 10 s on 4 vCPUs (AMD EPYC)."]}